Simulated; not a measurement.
{"formula": "Na2BaAg2Sb2", "space_group": "R-3m", "property": "relaxed structure and formation energy", "method": {"name": "r²SCAN+rVV10", "program": "dft"}, "notes": ["A learned potential took the relaxation's first steps, and DFT finished it. No distortion of lower symmetry was looked for, except any that an order of spins or orbitals brings, so the crystal may be unstable against one.", "The hull is built from a list of measured and predicted phases of these elements, in the same method. Most of those were relaxed by a learned potential and then loosely by DFT, which in a few left the potential's cell as it was.", "In our tests the cohesive energies of 22 transition metals missed by 0.4 eV per atom on average, and a compound carries its elements' errors in proportion.", "The formation energy is relative to bcc Na, bcc Ba, fcc Ag and rhombohedral Sb.", "Our list of phases has no other structure of this formula, so none was compared."], "caution": "Some of these results are doubtful; see the notes after them.", "values": {"formation_energy_eV_per_atom": -0.63, "energy_above_hull_meV_per_atom": 5, "cohesive_energy_eV_per_atom": 2.98, "band_gap_eV": 0.06, "gap_is_direct": false, "least_direct_gap_eV": 0.55, "density_g_per_cm3": 5.57, "volume_Å3_per_atom": 27.38, "magnetic_order": "none", "formation_energy_with_spin_orbit_eV_per_atom": -0.63, "band_gap_with_spin_orbit_eV": 0.0, "states_at_fermi_level_with_spin_orbit_per_eV_per_atom": 0.012, "dimensions_of_bonding": 3, "is_polar": false, "nearest_neighbours_Å": {"Ag–Sb": 2.81, "Na–Ag": 3.16, "Ba–Sb": 3.61}, "neighbours": {"Na": "3 Ag at 3.16 Å, 4 Sb (3 at 3.22 and 1 at 3.24 Å), 3 Na at 3.26 Å and 1 Ba at 3.85 Å", "Ba": "6 Sb at 3.61 Å, 6 Ag at 3.69 Å and 2 Na at 3.85 Å", "Ag": "3 Sb at 2.81 Å, 3 Na at 3.16 Å and 3 Ba at 3.69 Å", "Sb": "3 Ag at 2.81 Å, 4 Na (3 at 3.22 and 1 at 3.24 Å) and 3 Ba at 3.61 Å"}, "lowest_mixture_of_other_formulas": [{"formula": "Na2AgSb", "space_group": "Cmcm", "share_of_atoms": 0.571, "formation_energy_eV_per_atom": -0.419, "structure_is_from": "the Materials Project"}, {"formula": "BaAgSb", "space_group": "P6_3/mmc", "share_of_atoms": 0.429, "formation_energy_eV_per_atom": -0.925, "structure_is_from": "the Materials Project"}], "energy_above_that_mixture_meV_per_atom": 5}, "structure": {"cell": {"a": 4.862, "c": 28.078}, "sites": [["Na", "6c", 0, 0, 0.137], ["Ba", "3a", 0, 0, 0], ["Ag", "6c", 0, 0, 0.4186], ["Sb", "6c", 0, 0, 0.2523]], "relaxed_in": "r²SCAN+rVV10", "before_relaxation": {"source": "a calculated one from the Alexandria database", "space_group": "R-3m", "cell": {"a": 4.92, "c": 28.641}, "sites": [["Na", "6c", 0, 0, 0.1372], ["Ba", "3a", 0, 0, 0], ["Ag", "6c", 0, 0, 0.4181], ["Sb", "6c", 0, 0, 0.2527]]}}, "notes_on_the_results": {"notes": ["The values with spin–orbit coupling rest on a further run, with no atom moved. All the others leave it out. The states at the Fermi level that it has with the coupling are averaged over about 0.1 eV, and the mesh of k-points doesn't resolve so few.", "With a gap as narrow as this crystal's, r²SCAN+rVV10 can put the wrong valley lowest, as it does in Ge.", "No moments survive from a start with parallel spins.", "The band gap is indirect, from the zone-boundary point k = (0, 0, 1.5) to the zone-boundary point k = (0, 0.5, 1). The least direct gap lies at Γ. Here k is in the reciprocal axes of the conventional cell.", "With spin–orbit coupling it has no gap, as the valence and conduction bands overlap by at least 0.07 eV.", "In r²SCAN+rVV10, a gap as narrow as this crystal's is often half the real one, or less."], "on_the_method": {"known_error": "On compounds with a large volume per atom in our tests, it missed measured formation enthalpies by 0.06 eV per atom and volumes by 1.7% on average. Its competing phases and elements may have used any of our builds. Put on one zero, their energies agreed within 0.13 meV per atom in nine of ten, but about one magnetic run in fifty ended in another state."}}, "run_times": {"relaxation_and_ground_state": ["The learned potential PET-MAD, first guess at the structure, which DFT may not use (7 atoms): 13 s on 4 vCPUs (AMD EPYC).", "r²SCAN+rVV10 single point, 6 runs (7 atoms): from 4 s (50 k-points, spin-polarised) to 9 s (500 k-points) on 4 vCPUs (AMD EPYC), summing to 34 s.", "r²SCAN+rVV10 relaxation (7 atoms, 100 k-points, 5 steps): 6 s on 4 vCPUs (AMD EPYC).", "r²SCAN+rVV10 relaxation (7 atoms, 242 k-points, 2 steps): 7 s on 16 vCPUs (Intel Xeon).", "r²SCAN+rVV10 single point with band energies (7 atoms, 256 k-points, bands at 151 k-points): 4 s on 16 vCPUs (AMD EPYC).", "r²SCAN+rVV10 single point with band energies, 3 runs (7 atoms, 256 k-points): from 6 s (bands at 25 k-points) to 16 s (bands at 32 k-points) on 4 vCPUs, summing to 33 s.", "r²SCAN+rVV10+SOC single point with band energies (7 atoms, 196 k-points, bands at 9 k-points): 12 s on 16 vCPUs (Intel Xeon).", "r²SCAN+rVV10+SOC single point with density of states (7 atoms, 100 k-points, 800-point k-mesh for the density of states): 31 s on 16 vCPUs (Intel Xeon).", "Together these used 20 vCPU-minutes."]}}